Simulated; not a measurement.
{"material": "amorphous SiO₂/largely crystalline HfO₂ with an oxide layer of 75% Ac and 25% Ga", "family": "dipole layers between amorphous silica and largely crystalline hafnia", "design": {"dopant": "Ac", "codopant": "Ga", "share": 25}, "added_cations_1e14_per_cm2": {"Ac": 5.44, "Ga": 1.81}, "method": "Learned potentials made this structure. NEP89 quenched the two films, and PET-MAD relaxed them, and then, with every mass set to 25 u, melted the middle of the stack at 5000 K, held it at 3200 K for 4.5 ps, cooled it to 1400 K in 9 ps and then to 100 K, and relaxed it. r²SCAN at 500 eV (PAW, Γ point, dipole correction) then relaxed it for up to 12 steps, towards 0.12 eV/Å. Atoms tagged 0 stayed where the potentials put them, and those tagged 2 moved as one body. The undoped stacks' and crystalline oxides' values were calculated beforehand in the DFT code, with the same PAW files. A threshold shift is the vacuum step of a blank, which is the same stack with a layer of HfO₂, less this stack's.", "check_against_measurements": "This method missed its check: for six elements, differences between mean shifts were 0.32 V off, where 0.25 was allowed and predicting no change gives 0.44. That supports a large change's direction, and not its size. The other quantities are unchecked. No measured shift was compared for Ac. No measured shift was compared for Ga.", "limits": "There is no silicon channel, gate metal or fixed charge, and the layer was put at the interface by hand. The potentials have no explicit long-range electrostatics. PET-MAD's energies favour large dipoles more than r²SCAN's do, so it probably exaggerates differences between layers. The slab's free faces can set its gap. The melt's height is fixed by an assumed volume for each oxide, which the added thickness mostly repeats.", "note": "This is one small glass. Its step scatters from glass to glass by 0.6 to 1.2 V, depending on the layer, so only the mean of many is a prediction. A state's shares are as the DFT code divides it among the atoms, and another division would give other shares.", "zero_of_the_shifts": "The blank only adds HfO₂ to HfO₂, which should shift nothing, yet its vacuum step lies 0.26 ± 0.05 V from that of the stack with no layer, for an unknown cause. So the zero of these shifts is unsure by about that much, and those from the blank were mostly more negative than the measured ones.", "threshold_shift_of_all_cells_V": {"mean": -0.491, "standard_error": 0.072, "cells": 126, "mean_from_the_stack_with_no_layer": -0.238}, "r2SCAN": {"vacuum_step_hafnia_less_silica_eV": -1.112, "slab_gap_eV": 4.046, "highest_filled_state_shares": {"O": 0.93, "Si": 0.03, "Hf": 0.0, "Ac": 0.03, "Ga": 0.01}, "lowest_empty_state_shares": {"O": 0.4, "Si": 0.0, "Hf": 0.6, "Ac": 0.0, "Ga": 0.0}, "threshold_shift_V": 0.228, "largest_force_left_eV_per_angstrom": 0.055, "dopants": {"Ac": {"effective_coordination_number": 5.36, "oxygen_bond_angstrom": 2.513, "share_of_its_oxygens_on_Si": 0.45, "share_of_its_oxygens_on_Hf": 0.5}, "Ga": {"effective_coordination_number": 3.95, "oxygen_bond_angstrom": 1.833, "share_of_its_oxygens_on_Si": 0.38, "share_of_its_oxygens_on_Hf": 0.38}}, "Si_O_Si_bridges": 43, "oxygens_on_one_Si": 10, "O_O_bonds": 0}, "structure_from_the_learned_potentials": {"cell_angstrom": [10.5, 10.5, 30.0], "elements": "O Si O O O O Si O O O Si O O Si O O Si Si Si O O Si O O O Si Si O Si O O O Si O O Si Si O O Si O Si O Si O O O O Si Si O O Si O O Si O O Si O O O O O O O Si O O O Si O O O Hf O O O O O Hf O O Hf O O Hf O O O Hf O O O Hf O O O Hf O Hf O O O O O O O O O O O Hf O O Hf Hf Hf O O Hf O O Hf Hf Hf Hf Hf Hf Hf O O O Hf Hf Hf O O O O O O Hf O O Ac Ga O Ac O O Ac O O O O Ac Ga O O O O Ac Ac", "tags": "01001000101100110111010010110011010010011000100000010010000101110110111111221222111211221221211221211122211212222211212222212122211111112111121211111111111111111111", "positions_angstrom": [[7.891, 5.193, 6.625], [8.619, 1.96, 11.57], [6.822, 0.282, 8.355], [1.609, 0.13, 8.306], [1.679, 2.177, 10.506], [0.536, 1.276, 6.184], [8.693, 3.921, 7.29], [8.406, 7.182, 8.327], [3.452, 8.945, 12.122], [0.491, 7.145, 8.219], [8.744, 4.676, 10.38], [7.827, 1.805, 10.164], [2.058, 3.404, 5.676], [9.74, 7.282, 9.265], [9.592, 6.116, 10.471], [7.054, 8.906, 10.264], [4.563, 2.6, 8.564], [2.062, 8.415, 11.442], [1.866, 6.092, 15.304], [7.22, 4.956, 10.828], [5.439, 8.671, 8.059], [10.282, 10.186, 10.578], [3.94, 5.146, 5.537], [1.858, 6.798, 5.946], [2.499, 4.882, 9.962], [4.308, 0.776, 6.235], [5.894, 5.761, 11.319], [1.311, 9.847, 11.018], [6.03, 9.64, 9.209], [7.02, 7.79, 6.153], [5.999, 9.653, 12.567], [4.088, 0.919, 12.706], [7.302, 1.797, 8.621], [9.751, 8.744, 10.005], [4.41, 7.724, 5.791], [0.564, 7.515, 6.623], [7.033, 8.599, 11.873], [9.622, 7.086, 5.995], [4.414, 2.258, 5.487], [2.711, 3.434, 10.707], [9.509, 0.546, 11.778], [1.221, 1.483, 9.108], [6.127, 2.892, 8.662], [3.434, 6.524, 6.273], [5.284, 4.886, 12.534], [3.928, 3.719, 7.61], [5.436, 10.142, 5.878], [4.317, 1.161, 7.827], [8.194, 6.815, 6.746], [3.628, 3.622, 6.021], [8.135, 2.38, 7.337], [10.252, 9.452, 17.727], [0.884, 2.815, 6.605], [3.536, 6.479, 7.883], [10.227, 0.916, 9.484], [1.424, 10.497, 6.684], [8.848, 4.271, 8.85], [2.868, 0.084, 5.947], [5.616, 8.594, 6.442], [9.324, 3.501, 11.37], [0.703, 9.109, 6.365], [6.472, 7.086, 12.034], [2.665, 3.629, 12.316], [4.892, 10.237, 10.259], [10.112, 3.799, 6.516], [4.06, 2.789, 10.079], [3.325, 6.238, 9.49], [1.507, 2.741, 8.121], [4.825, 6.072, 10.155], [8.392, 8.639, 12.733], [4.559, 10.129, 11.889], [2.562, 7.511, 10.155], [6.821, 6.005, 20.791], [1.471, 1.191, 18.468], [10.138, 0.629, 22.984], [8.39, 10.013, 22.697], [10.428, 3.326, 20.413], [6.638, 9.691, 24.509], [8.389, 7.289, 22.505], [8.385, 2.039, 22.497], [1.411, 8.081, 17.334], [2.067, 9.861, 16.478], [7.68, 10.339, 17.595], [4.887, 8.543, 24.086], [2.622, 3.388, 20.456], [7.792, 2.006, 12.949], [1.386, 8.545, 24.09], [1.386, 4.766, 22.699], [8.69, 4.878, 14.807], [4.887, 10.014, 22.694], [8.386, 3.29, 24.083], [4.589, 4.367, 19.293], [8.388, 4.764, 22.697], [8.714, 2.253, 18.375], [8.567, 6.862, 20.307], [3.138, 1.998, 24.453], [3.142, 7.249, 24.462], [0.852, 6.821, 18.805], [6.637, 5.878, 22.988], [4.876, 1.602, 18.734], [8.895, 9.95, 19.315], [4.913, 9.569, 17.418], [4.885, 4.766, 22.698], [6.634, 7.25, 24.457], [6.636, 1.998, 24.451], [2.613, 6.214, 20.725], [3.194, 0.932, 20.797], [4.883, 7.29, 22.502], [1.315, 4.235, 18.132], [4.885, 2.039, 22.497], [10.134, 1.997, 24.456], [1.386, 10.014, 22.696], [3.137, 0.629, 22.982], [1.384, 7.292, 22.507], [7.4, 8.423, 15.65], [8.542, 2.442, 20.42], [8.388, 8.542, 24.088], [1.265, 4.879, 19.988], [3.136, 9.691, 24.51], [1.384, 2.042, 22.5], [4.886, 3.29, 24.083], [10.139, 9.689, 24.513], [10.134, 7.247, 24.465], [1.395, 7.855, 20.448], [10.136, 5.88, 22.991], [1.36, 1.766, 20.376], [1.385, 3.292, 24.085], [6.639, 0.627, 22.982], [3.136, 5.88, 22.99], [6.807, 1.7, 17.823], [10.302, 6.005, 20.946], [7.492, 0.69, 20.167], [6.676, 3.207, 20.212], [6.462, 5.076, 18.924], [6.546, 8.445, 17.389], [4.577, 2.684, 20.427], [6.636, 4.438, 24.511], [6.539, 3.725, 17.299], [6.839, 1.597, 15.796], [5.908, 6.58, 17.766], [2.691, 6.587, 16.638], [10.136, 4.438, 24.513], [3.411, 0.205, 17.922], [3.135, 4.438, 24.513], [10.059, 0.769, 20.738], [9.656, 6.705, 13.406], [3.646, 4.792, 13.365], [2.355, 8.976, 19.004], [6.716, 3.602, 14.455], [1.392, 4.542, 15.425], [0.57, 7.131, 15.452], [2.61, 1.736, 14.272], [4.161, 3.643, 14.721], [9.953, 8.56, 20.434], [7.716, 8.305, 19.148], [8.535, 5.44, 18.811], [8.22, 10.443, 14.813], [0.574, 0.468, 17.004], [1.004, 7.628, 12.34], [10.319, 1.403, 15.676], [2.791, 6.246, 13.986], [3.32, 1.677, 16.513], [9.759, 4.077, 16.882], [3.53, 4.087, 17.166]]}, "structure_after_r2SCAN": {"cell_angstrom": [10.5, 10.5, 30.0], "elements": "O Si O O O O Si O O O Si O O Si O O Si Si Si O O Si O O O Si Si O Si O O O Si O O Si Si O O Si O Si O Si O O O O Si Si O O Si O O Si O O Si O O O O O O O Si O O O Si O O O Hf O O O O O Hf O O Hf O O Hf O O O Hf O O O Hf O O O Hf O Hf O O O O O O O O O O O Hf O O Hf Hf Hf O O Hf O O Hf Hf Hf Hf Hf Hf Hf O O O Hf Hf Hf O O O O O O Hf O O Ac Ga O Ac O O Ac O O O O Ac Ga O O O O Ac Ac", "tags": "01001000101100110111010010110011010010011000100000010010000101110110111111221222111211221221211221211122211212222211212222212122211111112111121211111111111111111111", "positions_angstrom": [[7.891, 5.193, 6.625], [8.707, 1.979, 11.503], [6.822, 0.282, 8.355], [1.609, 0.13, 8.306], [1.66, 2.2, 10.492], [0.536, 1.276, 6.184], [8.693, 3.921, 7.29], [8.406, 7.182, 8.327], [3.444, 8.927, 12.102], [0.491, 7.145, 8.219], [8.801, 4.702, 10.366], [7.853, 1.79, 10.146], [2.058, 3.404, 5.676], [9.74, 7.282, 9.265], [9.642, 6.126, 10.451], [7.054, 8.886, 10.208], [4.563, 2.6, 8.564], [2.036, 8.416, 11.457], [2.034, 5.92, 15.031], [7.265, 4.987, 10.721], [5.439, 8.671, 8.059], [10.318, 10.18, 10.535], [3.94, 5.146, 5.537], [1.858, 6.798, 5.946], [2.546, 4.879, 9.892], [4.308, 0.776, 6.235], [5.976, 5.803, 11.256], [1.352, 9.856, 10.932], [6.03, 9.64, 9.209], [7.02, 7.79, 6.153], [5.949, 9.624, 12.507], [4.064, 0.96, 12.51], [7.302, 1.797, 8.621], [9.749, 8.768, 9.946], [4.41, 7.724, 5.791], [0.564, 7.515, 6.623], [7.034, 8.642, 11.816], [9.622, 7.086, 5.995], [4.414, 2.258, 5.487], [2.717, 3.444, 10.655], [9.645, 0.606, 11.751], [1.221, 1.483, 9.108], [6.127, 2.892, 8.662], [3.434, 6.524, 6.273], [5.397, 4.865, 12.419], [3.928, 3.719, 7.61], [5.436, 10.142, 5.878], [4.317, 1.161, 7.827], [8.194, 6.815, 6.746], [3.628, 3.622, 6.021], [8.135, 2.38, 7.337], [10.617, 9.305, 17.396], [0.884, 2.815, 6.605], [3.536, 6.479, 7.883], [10.22, 0.916, 9.436], [1.424, 10.497, 6.684], [8.848, 4.271, 8.85], [2.868, 0.084, 5.947], [5.616, 8.594, 6.442], [9.391, 3.506, 11.311], [0.703, 9.109, 6.365], [6.611, 7.082, 12.022], [2.698, 3.673, 12.24], [4.862, 10.207, 10.2], [10.112, 3.799, 6.516], [4.054, 2.758, 10.065], [3.344, 6.265, 9.496], [1.507, 2.741, 8.121], [4.862, 6.162, 10.142], [8.428, 8.837, 12.551], [4.528, 10.114, 11.825], [2.528, 7.482, 10.178], [7.223, 5.862, 20.447], [1.887, 0.99, 18.122], [10.547, 0.471, 22.616], [8.799, 9.855, 22.329], [10.815, 3.15, 20.118], [7.047, 9.533, 24.14], [8.798, 7.131, 22.136], [8.794, 1.881, 22.129], [1.757, 7.897, 17.005], [2.425, 9.643, 16.114], [8.041, 10.168, 17.257], [5.296, 8.385, 23.718], [3.014, 3.218, 19.963], [7.895, 1.975, 12.877], [1.796, 8.387, 23.721], [1.795, 4.608, 22.331], [8.797, 4.795, 14.618], [5.296, 9.856, 22.326], [8.796, 3.132, 23.715], [5.029, 4.228, 18.98], [8.797, 4.606, 22.329], [9.141, 1.938, 18.072], [8.97, 6.728, 19.948], [3.547, 1.84, 24.085], [3.551, 7.091, 24.094], [1.223, 6.673, 18.508], [7.046, 5.72, 22.62], [5.217, 1.426, 18.383], [9.279, 9.807, 18.967], [5.357, 9.384, 16.965], [5.294, 4.608, 22.33], [7.043, 7.092, 24.088], [7.045, 1.84, 24.083], [3.006, 6.041, 20.375], [3.577, 0.779, 20.49], [5.292, 7.132, 22.134], [1.534, 4.098, 17.822], [5.294, 1.881, 22.129], [10.543, 1.839, 24.088], [1.796, 9.856, 22.328], [3.546, 0.471, 22.614], [1.793, 7.134, 22.139], [8.028, 8.168, 15.303], [8.946, 2.269, 20.072], [8.798, 8.384, 23.72], [1.601, 4.726, 19.666], [3.545, 9.533, 24.141], [1.793, 1.884, 22.131], [5.295, 3.132, 23.715], [10.548, 9.531, 24.144], [10.544, 7.089, 24.097], [1.819, 7.718, 20.088], [10.546, 5.722, 22.623], [1.766, 1.594, 20.004], [1.794, 3.134, 23.717], [7.048, 0.469, 22.613], [3.545, 5.722, 22.622], [7.155, 1.509, 17.542], [10.674, 5.852, 20.614], [7.86, 0.492, 19.903], [7.077, 3.004, 19.845], [6.855, 4.947, 18.583], [7.012, 8.269, 16.984], [4.983, 2.52, 20.062], [7.045, 4.28, 24.143], [7.065, 3.551, 17.046], [7.07, 1.441, 15.564], [6.366, 6.416, 17.363], [2.978, 6.364, 16.312], [10.545, 4.28, 24.145], [3.824, -0.01, 17.463], [3.544, 4.28, 24.145], [10.465, 0.602, 20.392], [9.492, 6.839, 13.559], [3.772, 4.796, 13.222], [2.775, 8.811, 18.654], [6.783, 3.55, 14.367], [1.597, 4.355, 15.087], [0.744, 6.913, 15.368], [2.546, 1.808, 14.036], [4.295, 3.688, 14.582], [10.357, 8.418, 20.081], [8.12, 8.144, 18.77], [8.942, 5.27, 18.514], [8.572, 10.488, 14.49], [0.97, 0.281, 16.678], [0.924, 7.761, 12.377], [10.746, 1.237, 15.334], [2.838, 6.247, 13.673], [3.637, 1.497, 16.164], [9.971, 3.925, 16.571], [3.734, 3.882, 16.959]]}, "run_times": ["melt and quench of 2 cells with the learned potential PET-MAD, 64 runs (164 atoms): 3,773 to 7,438 s each on 4 vCPUs (AMD EPYC).", "r²SCAN relaxation, 128 runs (164 atoms): 340 to 8,489 s each on 16 vCPUs (AMD EPYC, Intel Xeon).", "HSE06 single point, 4 runs (164 atoms): 819 to 1,460 s each on 16 vCPUs (AMD EPYC)."]}